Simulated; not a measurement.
{"material": "amorphous Si₈₁Mg₁₉ oxide", "family": "silicate glasses and oxynitrides", "design": {"base": "Si", "second": "Mg", "second_percent": 19, "third": null, "third_percent": 0, "fourth": null, "fourth_percent": 0, "nitrogen": 0}, "nominal_atomic_percent": {"Mg": 6.76, "O": 64.41, "Si": 28.83}, "method": "The learned potential PET-MAD-S 1.6 cooled 6 melts of about 101 atoms (starting temperature 3900 to 4300 K) at 86 to 95 K/ps, with its pressure corrected to DFT's, to 45% of their starting temperature, and then to 300 K in a few ps. r²SCAN+rVV10 then relaxed each glass's atoms and volume at 0 K. Springs kept the hot anions from pairing. So fast a quench leaves more disorder than a real glass has, and the composition may really crystallise or unmix. VASP then calculated the cells in r²SCAN+rVV10 at one k-point, without spin. A cell counts as relaxed if no force is over 0.15 eV/Å. A learned potential proposes how the ions follow a strain or a field, and directions in which it slides are pinned. That can leave one cell's modulus a fifth too high. The moduli are Voigt's averages, an upper bound. Neighbours are counted within 1.32 times the cation's usual distance to its three nearest anions, and their means are over the cations. The mean bond length averages each kind of bond's median. The formation energy is from the elements' crystals and molecules, whose runs had their own cutoff and k-meshes, with no correction. The electrons' responses are plain r²SCAN's. The spectrum is of independent electrons on a finer mesh, with the empty bands raised by HSE06's shift. Tauc's line is fitted where α is 30,000 to 200,000 per cm, and no gap is given where it ends well below the cells' lowest transitions. The index is at 633 nm, from ε∞ in a finite field, with that spectrum's dispersion.", "check_against_measurements": {"summary": "Against measurements on dense films and bulk glasses of oxides and oxynitrides, this method's mean error, and its root-mean-square error in a change, were: density 1% low and 5% (45 cases); Young's modulus 18% low and 21% (29 cases); index 1% high and 3% (34 cases); dielectric constant κ 3% low and 37% (76 cases); Tauc gap 13% low and 23% (31 cases, and 1 with no value). Over amorphous materials of all sorts, they were 1% high and 2% for 50 bond lengths, and 1% high and 13% for 53 coordination numbers. No formation energy or thermal conductivity was compared.", "properties": {"density": {"bar": "met", "least_change_taken_as_resolved": "12%"}, "Young's modulus": {"bar": "missed, with an error in a change of 21% (23% among films), against a bar of 11% and 64% for predicting no change", "least_change_taken_as_resolved": "26%"}, "refractive index": {"bar": "missed, with an error in a change of 4.1% among films, against a bar of 3.5% and 19% for predicting no change", "least_change_taken_as_resolved": "7%"}, "dielectric constant κ": {"bar": "missed, with an error in a change of 37% (45% among films), against a bar of 15% and 90% for predicting no change", "least_change_taken_as_resolved": "57%"}, "Tauc gap": {"bar": "missed, with an error in a change of 23%, against a bar of 9% and 39% for predicting no change", "least_change_taken_as_resolved": "26%"}, "mean bond length": {"bar": "missed, with an error in a change of 2.7% among films, against a bar of 2% and 22% for predicting no change", "least_change_taken_as_resolved": "4%"}, "mean coordination number": {"bar": "missed, with an error in a change of 13% (15% among films), against a bar of 10% and 69% for predicting no change", "least_change_taken_as_resolved": "17%"}}}, "density_g_per_cm3": {"mean": 2.423, "standard_error": 0.039, "cells": 6}, "youngs_modulus_gpa": {"mean": 75.033, "standard_error": 4.529, "cells": 6}, "refractive_index": {"mean": 1.519, "standard_error": 0.009, "cells": 4}, "static_dielectric_constant": {"mean": 4.809, "standard_error": 0.114, "cells": 4}, "tauc_gap_ev": {"mean": 6.735, "standard_error": 0.086, "cells": 4}, "mean_coordination": {"mean": 4.107, "standard_error": 0.035, "cells": 6}, "mean_bond_length_angstrom": {"mean": 1.709, "standard_error": 0.004, "cells": 6}, "formation_energy_ev_per_atom": {"mean": -2.952, "standard_error": 0.005, "cells": 6}, "reuss_lower_bound_on_youngs_modulus_gpa": 63.436, "neighbours": {"Mg": {"O": {"number": 4.512, "median_distance_angstrom": 2.036}}, "O": {"Mg": {"number": 0.476, "median_distance_angstrom": 2.036}, "Si": {"number": 1.794, "median_distance_angstrom": 1.623}}, "Si": {"O": {"number": 4.011, "median_distance_angstrom": 1.623}}}, "spectrum": {"note": "Near and below the gap it includes the defect states that so fast a quench leaves.", "photon_energy_ev": [5.7, 6.2, 6.7, 7.2, 7.7, 8.2, 8.7, 9.2, 9.7], "epsilon_2": [0.001, 0.011, 0.036, 0.076, 0.134, 0.261, 0.419, 0.61, 0.802]}, "notes_on_the_results": {"remarks": ["HSE06's highest filled and lowest empty levels at Γ, which may be a defect's, lie 5.77, 5.88, 6.10, 5.73 eV apart in the cells. It puts the six levels on each side of the gap 1.15 eV further apart, on average, than r²SCAN does.", "Tauc's line is fitted to the cells' mean r²SCAN spectrum of independent electrons, raised by that much, where α is 30,000 to 200,000 cm⁻¹. α first reaches 10,000 cm⁻¹ at 6.85 eV and 100,000 cm⁻¹ at 8.70 eV.", "The cells' own indices are 1.510, 1.501, 1.525, 1.540, and those cells' mean density is 2.462 g/cm³."]}, "run_times": ["melt and quench on the learned potential PET-MAD-S 1.6 (with VASP's single points, to correct its pressure), 6 runs (99 to 101 atoms): 4,911 to 7,705 s each on 4 vCPUs (AMD EPYC).", "r²SCAN+rVV10 relaxation in VASP, 6 runs (99 to 101 atoms): 241 to 731 s each on 16 vCPUs (AMD EPYC, Intel Xeon).", "r²SCAN response to a field in VASP, 4 runs (99 to 101 atoms): 830 to 1,248 s each on 16 vCPUs (AMD EPYC).", "r²SCAN+rVV10 force constants in VASP, 4 runs (99 to 101 atoms): 425 to 629 s each on 16 vCPUs (AMD EPYC).", "r²SCAN+rVV10 elastic constants in VASP, 6 runs (99 to 101 atoms): 661 to 1,110 s each on 16 vCPUs (AMD EPYC, Intel Xeon).", "HSE06 levels in VASP, 4 runs (99 to 101 atoms): 116 to 220 s each on 16 vCPUs (AMD EPYC, Intel Xeon).", "r²SCAN optical spectrum in VASP, 4 runs (99 to 101 atoms): 326 to 605 s each on 16 vCPUs (AMD EPYC, Intel Xeon).", "r²SCAN response to a field in VASP (again, by damped steps, as the Born charges had missed their sum rule), 2 runs (101 atoms): 1,341 to 1,586 s each on 16 vCPUs (AMD EPYC)."]}